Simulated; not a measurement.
{"formula": "Sr10Fe10O29", "space_group": "Pmmm", "property": "orbital make-up of the electronic states", "method": {"name": "r²SCAN+U (U = 2.5 eV on Fe), with Löwdin's projections of the states", "program": "our DFT code", "known_error": "In our tests on eleven compounds of Cr to Ni, VASP's U, which acts on other orbitals than our DFT code's, gave the d states 1 to 9 points more of the valence edge, in one made the lowest empty state another band's, and moved the d states' centre up by up to 0.4 eV and the anion's p down by up to 0.6 in the five where those were compared, while another choice of orbitals often changes a share by 10 to 60% of itself."}, "notes": ["Our DFT code projects the states on free atoms' orbitals, made orthogonal by Löwdin's method, and our own script averages over energy, so counts and shares are approximate.", "A shell's centre is the mean energy of the middle 80% of its filled states, over all its element's atoms, and its marks are the means around their 10% and 90% points. Its count includes its share of the bonds, so a formally empty shell has one too.", "What a shell has below the lowest energy that is counted, as in the 2s bands of N, O and F, is left out, so its count can be short.", "Energies are from the Fermi level, and states are counted down to −12 eV. A shell may have gaps between its marks, so its centre is a mean and needn't be a level. Weight in a distant band can pull a mark far out, and the centre too.", "The U lowers the filled states of the shell that it acts on and raises the empty ones, so these figures depend on its size.", "Densities of states are of both spins, and are converged to about 5%, except beside narrow peaks and in dips. Those at the Fermi level are averaged over about 0.1 eV, so beside a steep edge they take in its tail.", "The rest of the states lies in shells that aren't named, such as most elements' outer s, or in no orbital, as between the atoms. Most metals' empty p shells aren't projected on, so their neighbours' counts and shares take in part of that weight.", "The empty d shell of Sr is projected on for the shares, and not for the counts.", "The d shell of Sr is wide enough to take in part of the neighbours' states, so its weight at the Fermi level can be too high.", "The remaining notes are on the crystal's structure and ground state.", "r²SCAN+U can choose the wrong magnetic order, or give one to a crystal that really has none."], "caution": "The crystal's structure or ground state is in some doubt; see the notes after the results.", "values": {"filled_shells": {"Fe 3d": {"electrons_per_atom": 5.6, "centre_eV": -6.04, "lower_mark_eV": -7.4, "upper_mark_eV": -2.3}, "O 2p": {"electrons_per_atom": 5.1, "centre_eV": -2.7, "lower_mark_eV": -5.7, "upper_mark_eV": -1.0}}, "states_at_the_fermi_level_per_eV_per_atom": 0.1, "mean_states_per_eV_per_atom_in_ranges_from_the_fermi_level": {"−1.5 to 0 eV": 0.55, "−0.3 to 0 eV": 0.12, "0 to 0.3 eV": 0.11, "0 to 1.5 eV": 0.12}, "shares_at_the_fermi_level_percent": {"O 2p": 68, "Fe 3d": 25, "the rest": 6}, "states_at_the_fermi_level_per_eV_per_atom_of_its_element": {"Sr 4d": 0.002, "Fe 3d": 0.13, "O 2p": 0.12}}, "structure": {"cell": {"a": 3.846, "b": 7.735, "c": 19.331}, "sites": [["Sr", "2m", 0, 0.2348, 0], ["Sr", "4u", 0, 0.246, 0.202], ["Sr", "4u", 0, 0.2502, 0.4006], ["Fe", "1d", 0.5, 0, 0.5], ["Fe", "1h", 0.5, 0.5, 0.5], ["Fe", "2s", 0.5, 0, 0.1005], ["Fe", "2s", 0.5, 0, 0.3003], ["Fe", "2t", 0.5, 0.5, 0.1045], ["Fe", "2t", 0.5, 0.5, 0.3009], ["O", "1b", 0.5, 0, 0], ["O", "1c", 0, 0, 0.5], ["O", "1g", 0, 0.5, 0.5], ["O", "2p", 0.5, 0.2491, 0.5], ["O", "2q", 0, 0, 0.1005], ["O", "2q", 0, 0, 0.2997], ["O", "2r", 0, 0.5, 0.0843], ["O", "2r", 0, 0.5, 0.3008], ["O", "2s", 0.5, 0, 0.1999], ["O", "2s", 0.5, 0, 0.3991], ["O", "2t", 0.5, 0.5, 0.2009], ["O", "2t", 0.5, 0.5, 0.4013], ["O", "4v", 0.5, 0.2473, 0.3002], ["O", "4v", 0.5, 0.2589, 0.094]], "relaxed_in": "r²SCAN+U (U = 2.5 eV on Fe)", "starting_structure": "a calculated one from the Materials Project"}, "ground_state": {"method": "r²SCAN+U", "program": "our DFT code", "energy_above_hull_meV_per_atom": 7, "magnetic_order": "ferrimagnetic", "kind_of_order_is_decided_in_this_method": false}, "notes_on_the_results": {"notes": ["Within 1.5 eV of the Fermi level the density of states, per eV and atom and averaged over about 0.1 eV, is highest (1.10) at −1.45 eV. It stays above half of that from −2.88 to −0.78 eV, which reaches beyond those 1.5 eV. Within 1.5 eV of the Fermi level it is lowest (0.085) at +0.45 eV.", "The remaining notes are on the crystal's structure and ground state.", "The magnetic order is undecided, since the lowest states are too close to rank with confidence.", "The electrons with a U may settle in several states, and this is the lowest that a search found in this cell.", "The crystal comes out as a metal with its U, which suits insulators: a U favours moments, and an order of charges or orbitals that would open a gap can be missed."]}, "run_times": {"this_property": ["Our DFT code, r²SCAN+U single point with density of states, 2 runs (49 atoms, 135 k-points, 612-point k-mesh for the density of states, spin-polarised): 6.1 to 8.4 min each on 16 vCPUs (AMD EPYC).", "Of these, the runs added for the analysis of the shells (methods run: r²SCAN+U) used 2.3 vCPU-hours.", "Of these, the runs added for the analysis of the Fermi level (methods run: r²SCAN+U) used 98 vCPU-minutes.", "A calculation may also rest on runs that weren't added for it."]}}